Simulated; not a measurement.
{"formula": "CsErZnSe3", "space_group": "Cmcm", "property": "lattice thermal conductivity", "of": {"temperature_K": 300}, "method": {"name": "the phonons' Boltzmann equation with three-phonon, four-phonon and isotope scattering, and wave-like tunnelling between branches, on forces from r²SCAN+rVV10", "program": "Our DFT code, phono3py 4.13 and FourPhonon 1.3, with our own scripts for the force constants", "known_error": "In our test of r²SCAN near 300 K on 44 crystals that are bonded in three dimensions, it lay typically 13% above single crystals' measured values and 50% above polycrystals', and one in ten was off by a factor of 2."}, "notes": ["The conductivity is a mean over directions, for the perfect lattice as it is at 0 K, whether or not that survives to this temperature.", "The force constants were fitted to the forces in 118 randomly displaced supercells, with Born charges found by perturbation theory in our DFT code with r²SCAN.", "The strongest bonds set the cubic forces' share, which says little of a loosely held atom.", "The carriers' medians are weighted by the heat that each mode carries, and that of the free path needn't be the product of the other two. These medians follow whichever modes still carry the heat, so more scattering can raise them.", "The carriers' speed along a direction is only its part that way, and the figures that name no direction are of the mean.", "Branches are counted from the lowest at each wavevector.", "The phonons' mesh has 750 wavevectors, and a listed mode's share of the heat is that of all its equivalent wavevectors together. The modes nearest Γ also stand for the longer waves that the mesh misses, so their shares, and those of the lowest frequencies, depend on the mesh.", "Tunnelling between branches is in the conductivity, and is left out of the shares of the heat and of the medians.", "The 4f levels of Er, which scatter phonons and hold heat in a real crystal, are left out.", "An element's sites are numbered in the order in which the structure lists them.", "Wavevectors q are in the reciprocal axes of the conventional cell. After ≡ comes the shortest equivalent one.", "Our tests of these vibrations against measurement had no crystal with a partly filled 4f shell in the core.", "The remaining notes are on the crystal's structure and ground state.", "Er is calculated as trivalent, with its 4f electrons held in the core, so their moment and levels are left out. Its PAW file is pslibrary's, regenerated with an added f projector that was set by agreement with VASP.", "The gap in r²SCAN+rVV10 is usually too narrow, but the 4f levels that are left out, above all Pr's and Tb's, can really lie inside a wide gap, and make the real one narrower still."], "caution": "Some of these results are doubtful; see the notes after them.", "structure": {"cell": {"a": 4.092, "b": 15.799, "c": 10.8}, "sites": [["Cs", "4c", 0, 0.2587, 0.25], ["Er", "4a", 0, 0, 0], ["Zn", "4c", 0, 0.5407, 0.25], ["Se", "4c", 0, 0.946, 0.25], ["Se", "8f", 0, 0.3817, 0.5564]], "relaxed_in": "r²SCAN+rVV10", "starting_structure": "a measured one from the Crystallography Open Database"}, "values": {"conductivity_W_per_m_K": 1.6, "conductivity_by_axis_W_per_m_K": {"a": 2.7, "b": 0.71, "c": 1.5}, "isotopically_pure_conductivity_W_per_m_K": 1.7, "conductivity_in_100_nm_grains_W_per_m_K": 1.3, "conductivity_by_axis_within_one_100_nm_grain_W_per_m_K": {"a": 2.1, "b": 0.52, "c": 1.2}, "frequency_below_which_heat_is_carried_in_100_nm_grains_cm-1": {"50%": 46, "90%": 136}, "percent_of_heat_by_the_lowest_three_branches_in_100_nm_grains": 45, "lattice_thermal_diffusivity_mm2_per_s": 1.2, "isochoric_heat_capacity_MJ_per_m3_K": 1.38, "heat_carriers": {"median_free_path_nm": 16, "median_speed_km_per_s": 1.5, "median_lifetime_ps": 11, "percent_of_heat_capacity_that_carries_half_the_heat": 2.2}, "heat_carriers_along_the_best_direction": {"median_speed_km_per_s": 1.3, "median_lifetime_ps": 10, "percent_of_heat_capacity_that_carries_half_the_heat": 1.8}, "heat_carriers_along_the_worst_direction": {"median_speed_km_per_s": 1.1, "median_lifetime_ps": 16, "percent_of_heat_capacity_that_carries_half_the_heat": 0.37}, "frequency_below_which_heat_is_carried_cm-1": {"50%": 40, "90%": 102}, "percent_of_heat_by_frequency_cm-1": {"0 to 20": 19, "20 to 40": 32, "40 to 60": 23, "60 to 80": 10, "80 to 100": 5, "100 to 120": 2, "120 to 140": 2, "140 to 160": 2, "over 160": 4}, "percent_of_heat_by_branch": {"1": 13, "2": 17, "3": 24, "4": 9, "5": 6, "6": 3, "7 to 36": 28}, "modes_that_carry_the_most_heat": [{"branch": 3, "at": "q = (1/15, 0, 0)", "equivalent_wavevectors": 2, "frequency_cm-1": 19, "speed_km_per_s": 3.5, "lifetime_ps": 77, "percent_of_heat": 3.7}, {"branch": 3, "at": "q = (1/15, 1/5, 0)", "equivalent_wavevectors": 4, "frequency_cm-1": 22, "speed_km_per_s": 3.3, "lifetime_ps": 25, "percent_of_heat": 1.7}, {"branch": 2, "at": "q = (0, 0, 1/5)", "equivalent_wavevectors": 2, "frequency_cm-1": 13, "speed_km_per_s": 2.0, "lifetime_ps": 80, "percent_of_heat": 1.5}, {"branch": 3, "at": "q = (1/15, 1/5, 1/5)", "equivalent_wavevectors": 8, "frequency_cm-1": 30, "speed_km_per_s": 2.8, "lifetime_ps": 16, "percent_of_heat": 1.4}, {"branch": 3, "at": "q = (0, 1/5, 0)", "equivalent_wavevectors": 2, "frequency_cm-1": 11, "speed_km_per_s": 2.6, "lifetime_ps": 81, "percent_of_heat": 1.4}, {"branch": 2, "at": "q = (1/15, 0, 0)", "equivalent_wavevectors": 2, "frequency_cm-1": 11, "speed_km_per_s": 2.1, "lifetime_ps": 86, "percent_of_heat": 1.4}, {"branch": 2, "at": "q = (1/15, 0, 1/5)", "equivalent_wavevectors": 4, "frequency_cm-1": 19, "speed_km_per_s": 2.2, "lifetime_ps": 40, "percent_of_heat": 1.3}, {"branch": 2, "at": "q = (1/15, 1/5, 1/5)", "equivalent_wavevectors": 8, "frequency_cm-1": 21, "speed_km_per_s": 2.1, "lifetime_ps": 24, "percent_of_heat": 1.2}], "heat_capacity_weighted_anharmonic_linewidth_percent_of_frequency": 1.8, "cubic_forces_at_classical_thermal_displacements_percent_of_harmonic": 20, "four_phonon_percent_of_heat_carrying_phonons_scattering": 13, "tunnelling_percent_of_conductivity": 5}, "ground_state": {"method": "r²SCAN+rVV10", "program": "our DFT code", "energy_above_hull_meV_per_atom": 0, "magnetic_order_without_4f_moments": "none"}, "notes_on_the_results": {"notes": ["The conductivity would be 16% higher without four-phonon scattering, and 2% lower in the relaxation-time approximation.", "Our own correction for the longest sound waves, which phono3py's mesh samples poorly, gives 9% of the conductivity.", "The grains' walls are taken to scatter every phonon. The conductivity in grains includes 0.08 W/(m K) of tunnelling, which was calculated again with the walls' scattering added to the modes' widths. The values by axis within one grain include tunnelling.", "Tunnelling isn't calculated again for the mean values without four-phonon scattering and with one isotope of each element, but is held at 0.08 W/(m K).", "By the fitted force constants, the lowest optical mode at Γ is 38 cm⁻¹, with 40% of its kinetic energy on Cs, 33% on Er and 25% on Se (17% on Se2); and the lowest mode of the waves that double the cell, at the zone-boundary point q = (1, 0, 0) ≡ (0, 1, 0), is 21 cm⁻¹, moving the atoms mostly along c, with 45% of its kinetic energy on Se (26% on Se2 and 19% on Se1), 40% on Er and 13% on Zn. Under 40 cm⁻¹ the fit can be off by tens of cm⁻¹, and can hide a weak instability. A mode can be low because its atoms are heavy, so these shares needn't show which atom is held most loosely.", "A separate calculation of its harmonic spectrum, by frozen waves, found no imaginary mode at its own wavevectors."]}, "run_times": {"this_property": ["Drawing of randomly displaced supercells: 2 s on 4 vCPUs (AMD EPYC).", "Our DFT code, r²SCAN+rVV10 single point, 122 runs: from 12 s (48 atoms, 4 k-points) to 70 s (60 atoms, 18 k-points) on 16 vCPUs (AMD EPYC), summing to 46 min.", "Our DFT code, r²SCAN DFPT permittivity and Born charges with their ground state (12 atoms, 81 k-points, 768-point k-mesh for the field's response in a reduced basis): 7.6 min on 16 vCPUs (Intel Xeon).", "phono3py and FourPhonon, phonon Boltzmann transport with three-phonon scattering and randomly sampled four-phonon processes, after a fit of force constants to given forces (12 atoms, 750 three-phonon q-points): 3.6 min on 16 vCPUs (AMD EPYC).", "Together these used 15 vCPU-hours."]}}